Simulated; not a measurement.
{"subject": "A step of wet etching: the Si–N bond of SiCl(OH)₂–NHSiH₃, attacked in water by HF with H₃O⁺, with 3 further water molecules", "context": "The cluster is a free molecule that stands for one site of nitride with leftover Cl, with no lattice to hold it. The etchant is met in acidified HF. Clusters and etchants are crossed systematically, so this needn't be a workable etch, and one step's rate isn't a film's etch rate.", "cluster_smiles": "O[Si:1](O)(Cl)[NH:2][SiH3]", "etchant_smiles": "[FH:3].[OH3+]", "numbered_atoms": "1 is the centre, 2 leaves it, and 3 or an atom like it attacks. Protons on N, O, S and halogens are free to move, so the names are of the starting forms.", "total_charge": 1, "method": {"search": "A learned potential (OrbMol-v2), with a correction for the solvent that we fitted to DFT, searched at random for the complexes, intermediates and saddles, with protons passing directly or by way of the other molecules. It kept only paths on which the named etchant breaks the named bond, though a water may bind the centre too, and which leave the cluster's other bonds whole. So an attack by another of the molecules, on another bond or on a capping group may be faster. Most of that search ran on a quicker network that we taught to copy the potential, which then refined the lowest. All structures are closed shells, so no path by way of radicals, or of the solid's own electrons and holes, was searched.", "structures_and_vibrations": "B3LYP-D4 in PySCF, in a C-PCM continuum of water with SMD's radii (but at least 2 Å for metals), then converged the lowest candidates, followed each saddle downhill to both its ends by relaxations in short steps, and gave the vibrations, by differences of its forces. Its basis is def2-SVP on H to F, and def2-TZVP on heavier atoms without the main groups' f functions, with diffuse functions on N, chalcogens and halogens. Every structure, vibration and energy here is from DFT or beyond. ", "energies": "Final energies are single points by PySCF, in the def2-TZVPD basis with density fitting, in SMD's continuum of water at 25 °C, with SMD18's radii for Br and I and at least 2 Å for each metal. Elements past Kr have def2's scalar-relativistic core potentials, and there is no other relativity, no spin–orbit coupling and no counterpoise correction. The second continuum is C-PCM, with 1.2 times the van der Waals radii (1.32 Å for H, and at least 2.4 Å for metals) and no surface tensions. The values in a vacuum are on the same structures. There most ions with two or more negative charges don't bind their last electrons, which only the basis holds in. CCSD(T) is a composite estimate of its basis limit in a vacuum, with ωB97M-V's solvation energy added: Hartree–Fock in quadruple zeta, MP2's correlation extrapolated from triple and quadruple zeta (both by PySCF), and Psi4's DLPNO-CCSD(T) less its local MP2 in triple zeta, with its normal cut-offs, but for a tight one on pairs and looser ones on triples. The bases are jun-cc-pV(n+d)Z for H, B to F and Al to Cl, cc-pwCVnZ for the d block, and aug-cc-pwCVnZ less its highest diffuse shell for the heavier p block, with core potentials from Cu on. The d block's outer cores and the heavier p block's d shells are correlated, and other cores are frozen. On 14 small reactions of ours, the local approximation was 0.014 eV (0.6% of their mean size) from canonical CCSD(T) on average, and at most 0.04 eV (3%), and bound every complex a little too weakly.", "charges_and_bond_orders": "Charges, Wiberg's bond orders (both in intrinsic atomic orbitals) and frontier levels are ωB97M-V's in SMD. Atoms are numbered by their lines in that point's own structure, and angles are in degrees.", "free_energies": "A free energy adds to each method's energy the zero-point and thermal terms of a rigid rotor and harmonic oscillator, with Grimme's free-rotor entropy for soft modes, at 1 mol/L. Each state is the lowest arrangement that was found for it, with no symmetry number or entropy of conformers, so values are for one bond. Changes of conformer and of hydrogen bonds, the moves of protons away from an intermediate's centre or within the reactants' and products' complexes, and a metal's uptake of water are all taken to be fast.", "barriers_and_rates": "The barrier is the largest rise in free energy along the path, from the separate reactants, their complex, or any intermediate that is reached before that rise's top. B3LYP-D4, with estimated thermal terms, judges which minima off the path are so reached. But where such a minimum seemed deep enough to raise the barrier, and its way in lay within about 30 kJ/mol of that top, ωB97M-V at 25 °C settles it for all methods. Every method's barrier is along the path that is lowest by ωB97M-V, which needn't be its own lowest. Rates are Eyring's, with no tunnelling or recrossing. The continuum is that of pure water at 25 °C at every temperature, which is a rough stand-in for a hot or concentrated bath, and its own entropy is counted in the energy. Bringing molecules together costs a gas's entropy here, so a barrier from the separate reactants probably grows too fast with temperature, by roughly 15 kJ/mol in 100 K, and these rates give no reliable activation energy."}, "known_errors": "These calculations missed their check against measurements, in every method. On 31 measured rates of molecules in water, ωB97M-V's barriers are 13 kJ/mol (17%) off on average, which is over a hundredfold in rate. It orders 49 of 53 clearly different pairs of molecules' rates rightly, but its differences are about as far off as the measured ones are large. Against 19 etch rates of Si, Ge and their compounds, each taken as one site's barrier, it's 27 kJ/mol (30%) off, and orders only 16 of 21 clear pairs rightly, so it doesn't predict selectivities. Its 22 activation energies are 30 kJ/mol (51%) too low on average. No molecule tested an oxidation, fluoride's attack on Si, or any bond of Si or Ge but Si–O, and nothing tested HfO₂, ZrO₂, a low-k film or any III–V compound but AlN. For Si–N bonds, ωB97M-V's barriers are 38 kJ/mol (40%) too low on average against six etch rates of silicon nitride, and they wrongly make it faster than silica in dilute HF. In our own tests, three new searches in place of the one, with an earlier and less thorough way of following them up, moved 102 barriers by 4 kJ/mol (6%) on average, 13 of them by over 10, and by at most 26. Converging and vibrating the structures again in a triple-zeta basis on every atom moved 21 smaller cases' barriers by 1.2 kJ/mol (1.4%) on average, and by at most 4. The forces leave out the grid's response. Adding it, on a finer grid, moved 34 structures' free energies by 0.3 kJ/mol on average (0.4% of a typical barrier), and by at most 3.", "separate_reactants": {"about": "The zero of every level is the cluster alone at 1 mol/L, and the etchant together with its waters at 1 mol/L, each in the continuum. That leaves out the coming together of HF and H₃O⁺ from a dilute bath, whose free energy is +21 kJ/mol by ωB97M-V at 1 mol/L, from three waters round each.", "cluster": {"centre": "Si2", "centre's_charge": 1.75, "centre's_neighbours": [{"atoms": "Si2–N5", "group": "NH(Si), which leaves", "length_ang": 1.688, "bond_order": 0.81, "charge": -1.21, "hydrogen_bonds_accepted": 0}, {"atoms": "Si2–O1", "group": "OH", "length_ang": 1.632, "bond_order": 0.75, "charge": -0.9, "hydrogen_bonds_accepted": 0, "angle_from_the_leaving_atom": 106}, {"atoms": "Si2–O3", "group": "OH", "length_ang": 1.631, "bond_order": 0.77, "charge": -0.9, "hydrogen_bonds_accepted": 0, "angle_from_the_leaving_atom": 108}, {"atoms": "Si2–Cl4", "group": "Cl", "length_ang": 2.092, "bond_order": 0.81, "charge": -0.4, "hydrogen_bonds_accepted": 0, "angle_from_the_leaving_atom": 114}], "highest_filled_eV": -10.104, "lowest_empty_eV": 0.615}, "etchant_with_its_waters": {"molecules": "HF + H₃O⁺ + 3 H₂O", "highest_filled_eV": -12.274, "imaginary_modes_counted_as_real_per_cm": ["30i"]}}, "mechanism": "associative: the centre takes a new group, and the bond breaks afterwards", "lowest_path_found": [{"point": "the reactants' complex", "molecules": "Si₂H₇NO₂Cl⁺ + HF + 4 H₂O", "free_energy_at_25_C_kJ_per_mol": {"ωB97M-V": 23.6, "PBE0-D3(BJ)": 18.9, "r²SCAN-D4": 22.4, "LC-ωPBE-D3(BJ)": 21.9, "ωB97M-V in C-PCM": 21.5}, "energy_without_thermal_terms_by_ωB97M-V_kJ_per_mol": -38.8, "centre": "Si2", "centre's_charge": 1.75, "centre's_neighbours": [{"atoms": "Si2–N5", "group": "NH₂(Si), which leaves", "length_ang": 1.818, "bond_order": 0.57, "charge": -0.98, "hydrogen_bonds_accepted": 0}, {"atoms": "Si2–O1", "group": "OH", "length_ang": 1.6, "bond_order": 0.84, "charge": -0.92, "hydrogen_bonds_accepted": 0, "angle_from_the_leaving_atom": 109}, {"atoms": "Si2–O3", "group": "OH", "length_ang": 1.604, "bond_order": 0.83, "charge": -0.92, "hydrogen_bonds_accepted": 0, "angle_from_the_leaving_atom": 107}, {"atoms": "Si2–Cl4", "group": "Cl", "length_ang": 2.047, "bond_order": 0.89, "charge": -0.33, "hydrogen_bonds_accepted": 0, "angle_from_the_leaving_atom": 106}]}, {"point": "saddle 1", "what": "Between the two ends of its descents, Si2–F7 forms.", "unstable_mode_per_cm": "150i", "that_mode_mostly_changes": ["Si2–F7"], "free_energy_at_25_C_kJ_per_mol": {"ωB97M-V": 44.4, "PBE0-D3(BJ)": 50.1, "r²SCAN-D4": 45.8, "LC-ωPBE-D3(BJ)": 47.9, "ωB97M-V in C-PCM": 38.1}, "energy_without_thermal_terms_by_ωB97M-V_kJ_per_mol": -22.3, "centre": "Si2", "centre's_charge": 1.73, "centre's_neighbours": [{"atoms": "Si2–N5", "group": "NH₂(Si), which leaves", "length_ang": 1.854, "bond_order": 0.54, "charge": -0.94, "hydrogen_bonds_accepted": 0}, {"atoms": "Si2–O1", "group": "OH", "length_ang": 1.603, "bond_order": 0.81, "charge": -0.9, "hydrogen_bonds_accepted": 1, "angle_from_the_leaving_atom": 99}, {"atoms": "Si2–O3", "group": "OH", "length_ang": 1.618, "bond_order": 0.81, "charge": -0.88, "hydrogen_bonds_accepted": 0, "angle_from_the_leaving_atom": 98}, {"atoms": "Si2–Cl4", "group": "Cl", "length_ang": 2.057, "bond_order": 0.87, "charge": -0.34, "hydrogen_bonds_accepted": 0, "angle_from_the_leaving_atom": 100}, {"atoms": "Si2–F7", "group": "F", "length_ang": 2.48, "bond_order": 0.13, "charge": -0.61, "hydrogen_bonds_accepted": 1, "angle_from_the_leaving_atom": 174}]}, {"point": "intermediate 1", "what": "an adduct", "molecules": "Si₂H₇NO₂ClF + H₃O⁺ + 3 H₂O", "free_energy_at_25_C_kJ_per_mol": {"ωB97M-V": -27.8, "PBE0-D3(BJ)": -21.7, "r²SCAN-D4": -24.6, "LC-ωPBE-D3(BJ)": -23.1, "ωB97M-V in C-PCM": -25.5}, "energy_without_thermal_terms_by_ωB97M-V_kJ_per_mol": -109.5, "centre": "Si2", "centre's_charge": 1.8, "centre's_neighbours": [{"atoms": "Si2–N5", "group": "NH₂(Si), which leaves", "length_ang": 1.931, "bond_order": 0.46, "charge": -0.93, "hydrogen_bonds_accepted": 0}, {"atoms": "Si2–O1", "group": "OH", "length_ang": 1.658, "bond_order": 0.71, "charge": -0.87, "hydrogen_bonds_accepted": 1, "angle_from_the_leaving_atom": 88}, {"atoms": "Si2–O3", "group": "OH", "length_ang": 1.656, "bond_order": 0.72, "charge": -0.87, "hydrogen_bonds_accepted": 1, "angle_from_the_leaving_atom": 89}, {"atoms": "Si2–Cl4", "group": "Cl", "length_ang": 2.265, "bond_order": 0.63, "charge": -0.52, "hydrogen_bonds_accepted": 0, "angle_from_the_leaving_atom": 178}, {"atoms": "Si2–F7", "group": "F", "length_ang": 1.625, "bond_order": 0.59, "charge": -0.59, "hydrogen_bonds_accepted": 0, "angle_from_the_leaving_atom": 89}]}, {"point": "saddle 2", "what": "Between the two ends of its descents, Si2–N5 breaks.", "unstable_mode_per_cm": "58i", "that_mode_mostly_changes": ["Si2–N5"], "free_energy_at_25_C_kJ_per_mol": {"ωB97M-V": 3.8, "PBE0-D3(BJ)": 8.8, "r²SCAN-D4": 4.9, "LC-ωPBE-D3(BJ)": 11.4, "ωB97M-V in C-PCM": 3.5}, "energy_without_thermal_terms_by_ωB97M-V_kJ_per_mol": -68.4, "centre": "Si2", "centre's_charge": 1.78, "centre's_neighbours": [{"atoms": "Si2–N5", "group": "NH₂(Si), which leaves", "length_ang": 2.523, "bond_order": 0.2, "charge": -0.99, "hydrogen_bonds_accepted": 0}, {"atoms": "Si2–O1", "group": "OH", "length_ang": 1.636, "bond_order": 0.74, "charge": -0.86, "hydrogen_bonds_accepted": 1, "angle_from_the_leaving_atom": 83}, {"atoms": "Si2–O3", "group": "OH", "length_ang": 1.634, "bond_order": 0.75, "charge": -0.86, "hydrogen_bonds_accepted": 1, "angle_from_the_leaving_atom": 83}, {"atoms": "Si2–Cl4", "group": "Cl", "length_ang": 2.064, "bond_order": 0.87, "charge": -0.35, "hydrogen_bonds_accepted": 0, "angle_from_the_leaving_atom": 83}, {"atoms": "Si2–F7", "group": "F", "length_ang": 1.637, "bond_order": 0.56, "charge": -0.59, "hydrogen_bonds_accepted": 1, "angle_from_the_leaving_atom": 178}]}, {"point": "the products' complex", "molecules": "SiH₂O₂ClF + SiH₆N⁺ + 4 H₂O", "free_energy_at_25_C_kJ_per_mol": {"ωB97M-V": -60.5, "PBE0-D3(BJ)": -59.6, "r²SCAN-D4": -60.2, "LC-ωPBE-D3(BJ)": -55.6, "ωB97M-V in C-PCM": -73.4}, "energy_without_thermal_terms_by_ωB97M-V_kJ_per_mol": -129.1, "centre": "Si2", "centre's_charge": 1.83, "centre's_neighbours": [{"atoms": "Si2–N5", "group": "NH₃(Si), which leaves", "length_ang": 3.9, "bond_order": 0, "charge": -0.79, "hydrogen_bonds_accepted": 0}, {"atoms": "Si2–O1", "group": "OH", "length_ang": 1.603, "bond_order": 0.82, "charge": -0.94, "hydrogen_bonds_accepted": 0}, {"atoms": "Si2–O3", "group": "OH", "length_ang": 1.61, "bond_order": 0.79, "charge": -0.92, "hydrogen_bonds_accepted": 1}, {"atoms": "Si2–Cl4", "group": "Cl", "length_ang": 2.062, "bond_order": 0.85, "charge": -0.37, "hydrogen_bonds_accepted": 0}, {"atoms": "Si2–F7", "group": "F", "length_ang": 1.605, "bond_order": 0.62, "charge": -0.58, "hydrogen_bonds_accepted": 0}]}], "barrier": {"at_25_C_kJ_per_mol": {"ωB97M-V": 44.4, "PBE0-D3(BJ)": 50.1, "r²SCAN-D4": 45.8, "LC-ωPBE-D3(BJ)": 47.9, "ωB97M-V in C-PCM": 38.1}, "range_over_the_methods_kJ_per_mol": 12.0, "that_range_as_percent_of_ωB97M-V's_barrier": 27, "by_ωB97M-V_it_runs": "from the separate reactants to saddle 1", "its_parts_by_ωB97M-V_kJ_per_mol": {"energy_in_a_vacuum": -89.2, "the_continuum": 66.9, "zero_point_energy": 12.5, "thermal_enthalpy": 0.5, "minus_T_times_entropy": 53.7}, "the_same_rise_by_the_structures'_B3LYP-D4_kJ_per_mol": 48.1}, "rates": [{"celsius": 25, "barrier_by_ωB97M-V_kJ_per_mol": 44.4, "log10_of_the_rate_per_second_with_1_mol_per_L_of_etchant_with_its_parts_together": {"ωB97M-V": 5.0, "PBE0-D3(BJ)": 4.0, "r²SCAN-D4": 4.8, "LC-ωPBE-D3(BJ)": 4.4, "ωB97M-V in C-PCM": 6.1}}, {"celsius": 80, "barrier_by_ωB97M-V_kJ_per_mol": 54.7, "log10_of_the_rate_per_second_with_1_mol_per_L_of_etchant_with_its_parts_together": {"ωB97M-V": 4.8, "PBE0-D3(BJ)": 3.9, "r²SCAN-D4": 4.6, "LC-ωPBE-D3(BJ)": 4.3, "ωB97M-V in C-PCM": 5.7}}], "net_reaction": {"about": "That bond's reaction with the neutral reagent, between separate molecules in the continuum with no explicit water, each at 1 mol/L but for water, which is pure. Against eight measured equilibria, ωB97M-V's net reactions are 28 kJ/mol (109%) too favourable for the four in which HF replaces a borate's OH, and 6 (47%) off on average for the rest. Against the NBS tables (Wagman et al., J. Phys. Chem. Ref. Data 11, Suppl. 2, 1982), ωB97M-V in SMD hydrates a lone HF 14 kJ/mol (43%) too weakly, and a water 4 kJ/mol (16%) too strongly, which by itself makes the side with HF too high.", "smiles": "F + O[Si](O)(Cl)N[SiH3] >> N[SiH3] + O[Si](O)(F)Cl", "free_energy_at_25_C_kJ_per_mol": {"ωB97M-V": -61.2, "PBE0-D3(BJ)": -57.0, "r²SCAN-D4": -66.9, "LC-ωPBE-D3(BJ)": -55.8, "CCSD(T)": -60.9, "ωB97M-V in C-PCM": -62.5}, "energy_without_thermal_terms_by_ωB97M-V_kJ_per_mol": -55.2}, "other_saddles_or_held_points": {"about": "These are the structures' own B3LYP-D4 energies, with no thermal terms, above the reactants' complex. None is on the paths above.", "list": [{"between": ["intermediate 1", "an adduct"], "is_a_saddle": true, "energy_kJ_per_mol": 16.2, "changing_bonds_ang": ["N–H 1.33", "O–H 1.19"]}, {"between": ["the reactants' complex", "an adduct"], "is_a_saddle": true, "energy_kJ_per_mol": 39.9, "changing_bonds_ang": ["Si–F 2.31", "F–H 1.10", "O–H 1.26"]}]}, "starts_in_the_search": 8670, "series": ["Si(OH)₂R–NHSiH₃, in which what changes is the group R on the centre", "SiCl(OH)₂–NHSiH₃ with each etchant"], "structures_ang": {"the separate cluster": ["O 1.765 0.213 0.268", "Si 0.550 0.442 -0.798", "O 0.817 -0.125 -2.304", "Cl 0.283 2.509 -0.977", "N -0.790 -0.360 -0.156", "Si -1.158 -0.735 1.505", "H 2.536 0.800 0.277", "H 1.335 0.393 -2.939", "H -1.511 -0.622 -0.831", "H -2.620 -0.955 1.602", "H -0.752 0.394 2.377", "H -0.455 -1.956 1.975"], "the reactants' complex": ["O -1.829 1.305 -0.849", "Si -0.418 1.824 -0.300", "O -0.284 2.203 1.253", "Cl 0.119 3.467 -1.396", "N 0.838 0.559 -0.652", "Si 2.602 1.013 -0.882", "F -2.979 -0.797 0.019", "O 0.565 -1.338 1.407", "O -0.102 -1.260 -2.610", "O -1.208 -2.296 -0.350", "O -0.701 0.376 3.142", "H -2.311 0.500 -0.487", "H -0.471 1.546 1.983", "H 0.528 -0.013 -1.478", "H 2.717 1.556 -2.246", "H 3.350 -0.246 -0.705", "H 2.912 2.008 0.161", "H -1.634 0.182 3.329", "H 1.321 -1.823 1.772", "H 0.152 -0.843 2.154", "H 0.800 -0.140 0.141", "H 0.551 -1.784 -3.101", "H -0.742 -0.955 -3.274", "H -0.809 -2.018 -1.217", "H -2.136 -1.553 -0.155", "H -0.528 -2.062 0.340", "H -0.303 0.588 4.002"], "saddle 1": ["O -0.426 -0.592 0.078", "Si -0.721 -0.129 1.584", "O -1.965 0.826 1.981", "Cl 0.976 0.056 2.730", "N -1.385 -1.719 2.268", "Si -0.676 -3.299 1.612", "F -0.042 2.103 0.741", "O -1.073 0.599 -2.101", "O 2.338 -0.662 -0.603", "O 0.832 2.407 -3.040", "O 1.885 1.967 -0.596", "H -1.314 -1.715 3.297", "H -1.865 1.765 1.748", "H -2.404 -1.728 2.095", "H 0.779 -3.088 1.538", "H -1.311 -3.507 0.301", "H -1.054 -4.324 2.601", "H 0.900 2.045 0.096", "H -1.911 1.080 -2.016", "H -0.670 -0.058 -0.758", "H -0.429 1.259 -2.450", "H 1.402 -0.890 -0.428", "H 2.528 -1.025 -1.482", "H 1.342 2.133 -3.819", "H 0.533 3.311 -3.234", "H 2.140 0.998 -0.624", "H 1.590 2.187 -1.519"], "intermediate 1": ["O -0.522 1.984 -0.839", "Si -1.849 0.992 -0.764", "O -2.383 0.289 0.637", "Cl -3.258 2.751 -0.534", "N -0.658 -0.507 -1.017", "Si 0.564 -0.414 -2.367", "F -2.596 0.578 -2.147", "O 1.651 1.794 0.894", "O -0.877 -0.962 2.596", "O 1.545 -0.542 1.920", "O 1.895 -2.217 -0.028", "H -0.706 2.937 -0.832", "H -3.097 0.758 1.096", "H -1.240 -1.346 -1.140", "H 1.780 0.207 -1.820", "H 0.798 -1.790 -2.843", "H -0.038 0.406 -3.435", "H 2.811 -2.304 -0.338", "H 0.917 1.874 0.244", "H 2.465 1.922 0.382", "H -0.151 -0.688 -0.141", "H -1.112 -0.565 3.449", "H -1.454 -0.520 1.929", "H 0.569 -0.694 2.223", "H 1.732 -1.217 1.183", "H 1.600 0.398 1.499", "H 1.616 -3.121 0.191"], "saddle 2": ["O 1.401 -0.006 -0.841", "Si 0.556 1.380 -0.644", "O -0.634 1.507 0.469", "Cl 1.488 3.125 -1.234", "N 2.046 1.639 1.375", "Si 2.019 0.389 2.627", "F -0.446 1.182 -1.923", "O -2.122 -2.009 -0.925", "O -1.567 -1.052 -3.256", "O -2.985 0.019 0.378", "O 0.220 -2.425 0.033", "H 2.312 -0.075 -0.518", "H -0.443 1.765 1.382", "H 1.795 2.566 1.736", "H 2.901 0.714 3.774", "H 0.618 0.277 3.092", "H 2.464 -0.872 1.992", "H -1.922 -1.680 -1.873", "H 2.976 1.755 0.959", "H -2.512 -1.206 -0.411", "H -1.208 -2.213 -0.500", "H -0.957 -1.608 -3.767", "H -1.053 -0.260 -3.013", "H -3.684 0.503 -0.090", "H -2.214 0.630 0.407", "H 0.248 -2.434 1.003", "H 0.701 -1.612 -0.233"], "the products' complex": ["O -1.880 1.799 0.733", "Si -1.231 2.113 -0.698", "O -0.847 0.791 -1.534", "Cl 0.410 3.354 -0.553", "N -0.870 -1.747 -0.269", "Si -2.383 -2.188 0.658", "F -2.342 2.944 -1.504", "O 1.401 0.406 -2.707", "O -0.414 0.724 2.599", "O 2.985 0.344 -0.454", "O 1.304 -0.959 1.301", "H 0.030 0.690 -2.046", "H -0.595 -2.470 -0.947", "H -0.037 -1.583 0.354", "H -3.453 -2.303 -0.350", "H -2.086 -3.470 1.323", "H -2.605 -1.086 1.607", "H 2.047 0.416 -1.959", "H -0.970 -0.856 -0.808", "H 1.817 -1.588 1.831", "H 1.679 1.121 -3.300", "H -1.317 1.384 1.464", "H 0.262 0.135 2.181", "H 3.208 1.237 -0.142", "H 3.840 -0.100 -0.570", "H 1.954 -0.506 0.709", "H 0.092 1.395 3.082"]}, "run_times": ["search by a learned potential (OrbMol-v2) plus a model of solvation (27 atoms): 721 s on 32 vCPUs (AMD EPYC).", "convergence of saddles, with the descents to their ends, by B3LYP-D4 in C-PCM water, in PySCF, 4 runs (27 atoms): 512 to 790 s each on 8 vCPUs (AMD EPYC, Intel Xeon).", "relaxation of the lowest candidates by B3LYP-D4 in C-PCM water, in PySCF, 4 runs (27 atoms): 140 to 492 s each on 8 vCPUs (AMD EPYC, Intel Xeon).", "vibrations by B3LYP-D4 in C-PCM water, in PySCF, 5 runs (27 atoms): 912 to 1,004 s each on 16 vCPUs (AMD EPYC).", "def2-TZVPD single points in PySCF, in four functionals in SMD water, and in ωB97M-V also in C-PCM and a vacuum, 12 runs (2 to 27 atoms): 11 to 1,179 s each on 4 vCPUs (AMD EPYC, Intel Xeon).", "search by a learned potential (OrbMol-v2) plus a model of solvation, 3 runs (12 to 15 atoms): 106 to 392 s each on 16 vCPUs (AMD EPYC, Intel Xeon).", "relaxation of the lowest candidates by B3LYP-D4 in C-PCM water, in PySCF, 9 runs (2 to 15 atoms): 12 to 201 s each on 4 vCPUs (AMD EPYC, Intel Xeon).", "vibrations by B3LYP-D4 in C-PCM water, in PySCF, 5 runs (2 to 15 atoms): 7 to 311 s each on 4 vCPUs (AMD EPYC, Intel Xeon).", "search by a learned potential (OrbMol-v2) plus a model of solvation, 3 runs (2 to 7 atoms): 11 to 127 s each on 4 vCPUs (AMD EPYC)."]}